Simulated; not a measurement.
{"formula": "SrTiSi2O7", "space_group": "C2", "property": "elastic stiffness", "method": {"name": "r²SCAN, from the stresses under strains of about 1% with the atoms relaxed, at 0 K", "program": "dft", "known_error": "In our tests of r²SCAN on semiconductors and insulators without moments, the bulk modulus was typically 6% from the measured one (167 crystals), and the shear modulus 4%, mostly too high (57)."}, "notes": ["The constants are the independent ones, in Voigt's notation, with x along a and y in the plane of a and b.", "The first three moduli are a polycrystal's, as Hill's means of Reuss's and Voigt's bounds, and they give the sound speeds and the Debye temperature. The hydrostatic bulk modulus is a single crystal's, in the limit of zero pressure. The minimum conductivity is Cahill's estimate of what vibrations alone would carry in the same solid fully disordered, at high temperature, and isn't the crystal's.", "An elastically stable crystal can still have unstable vibrations.", "The remaining notes are on the crystal's structure and ground state.", "In a wide-gap oxide of Ti, V, Nb, Ta, Mo or W, the gap in r²SCAN is typically 0 to 15% below the measured edge of absorption, by our tests."], "structure": {"cell": {"a": 6.864, "b": 8.371, "c": 4.607, "beta": 99.07}, "sites": [["Sr", "2a", 0, 0, 0], ["Ti", "2a", 0, 0.5924, 0], ["Si", "4c", 0.213, 0.2688, 0.4289], ["O", "2b", 0, 0.1934, 0.5], ["O", "4c", 0.1358, 0.774, 0.2694], ["O", "4c", 0.1644, 0.4338, 0.2402], ["O", "4c", 0.2075, 0.6339, 0.7809]], "relaxed_in": "r²SCAN", "starting_structure": "a calculated one from the Alexandria database"}, "values": {"bulk_modulus_GPa": 147, "shear_modulus_GPa": 74.1, "young_modulus_GPa": 190, "poisson_ratio": 0.28, "elastically_stable": true, "elastic_constants_GPa": {"C11": 314, "C12": 85.2, "C13": 107, "C22": 190, "C23": 120, "C33": 240, "C44": 101, "C55": 94.3, "C66": 59.9, "C15": -2.2, "C25": 38.7, "C35": 11.6, "C46": 16.7}, "density_g_per_cm3": 3.86, "hydrostatic_bulk_modulus_GPa": 141, "bulk_modulus_bounds_GPa": [141, 152], "shear_modulus_bounds_GPa": [68.2, 79.9], "universal_anisotropy_index": 0.94, "bulk_over_shear_modulus": 1.98, "young_moduli_along_x_y_z_GPa": [256, 114, 153], "linear_compressibilities_along_x_y_z_per_TPa": [1.56, 3.91, 1.6], "longitudinal_sound_speed_km_per_s": 7.98, "transverse_sound_speed_km_per_s": 4.38, "mean_sound_speed_km_per_s": 4.88, "debye_temperature_K": 637, "minimum_lattice_thermal_conductivity_W_per_m_K": 1.8}, "ground_state": {"method": "r²SCAN", "program": "dft", "energy_above_hull_meV_per_atom": 59, "magnetic_order": "none"}, "notes_on_the_results": {"notes": ["The remaining notes are on the crystal's structure and ground state.", "Another structure of this formula, one from the Materials Project in space group Cmcm, lies 46 meV per atom below the crystal."]}, "run_times": {"this_property": ["r²SCAN relaxation in a fixed cell for the elastic constants, 9 runs (11 atoms, 160 k-points): from 6 s (6 steps) to 18 s (5 steps) on 16 vCPUs, summing to 95 s."]}}